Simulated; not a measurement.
{"formula": "Ta5Fe", "space_group": "C2/m", "property": "relaxed structure and formation energy", "method": {"name": "r²SCAN", "program": "dft", "known_error": "On magnetic metals in our tests, it missed measured formation enthalpies by 0.08 eV per atom and volumes by 2% on average. Its competing phases and elements may have used any of our builds. Put on one zero, their energies agreed within 0.13 meV per atom in nine of ten, but about one magnetic run in fifty ended in another state."}, "notes": ["A learned potential took the relaxation's first steps, and DFT finished it. No distortion of lower symmetry was looked for, except any that an order of spins or orbitals brings, so the crystal may be unstable against one.", "The values with spin–orbit coupling rest on a further run, with no atom moved and the spins started along c. All the others leave it out.", "The hull is built from a list of measured and predicted phases of these elements, in the same method. Most of those were relaxed by a learned potential and then loosely by DFT, which in a few left the potential's cell as it was.", "In our tests the cohesive energies of 22 transition metals missed by 0.4 eV per atom on average, and a compound carries its elements' errors in proportion.", "The states at the Fermi level are averaged over about 0.1 eV.", "A label such as Ta1 counts that element's sites, in the structure's order.", "The formation energy is relative to bcc Ta and ferromagnetic bcc Fe.", "r²SCAN puts the magnetic metals Cr, Fe and Co too low in energy beside many of their compounds, so one that has been made can seem unstable, most of all where that element is among its competing phases. In our tests, the formation energies of CoSb, Co₂P, Zr₂Co, HfCo₂, FeGe, FeSi and Cr₃Si lay about 0.1 to 0.2 eV per atom above measured ones, but those of Pt's alloys with Cr or Fe (CrPt₃, FePt, FePt₃ and Fe₃Pt) lay about as far below.", "r²SCAN can give a metal moments that are too large, or that the real one lacks, and can choose the wrong order."], "values": {"formation_energy_eV_per_atom": 0.017, "energy_above_hull_meV_per_atom": 55, "cohesive_energy_eV_per_atom": 7.39, "band_gap_eV": 0.0, "states_at_fermi_level_per_eV_per_atom": 0.83, "unenhanced_sommerfeld_coefficient_mJ_per_K2_per_mol_of_atoms": 1.95, "density_g_per_cm3": 15.78, "volume_Å3_per_atom": 16.84, "magnetic_order": "ferromagnetic", "kind_of_order_is_decided_in_this_method": true, "net_moment_μB_per_formula_unit": 0.44, "formation_energy_with_spin_orbit_eV_per_atom": 0.011, "band_gap_with_spin_orbit_eV": 0.0, "states_at_fermi_level_with_spin_orbit_per_eV_per_atom": 0.84, "dimensions_of_bonding": 3, "is_polar": false, "nearest_neighbours_Å": {"Ta–Fe": 2.73, "Ta–Ta": 2.78}, "neighbours": {"Ta1": "12 Ta (8 at 2.78 to 2.82 and 4 at 3.25 to 3.27 Å) and 2 Fe at 3.20 Å", "Ta2": "2 Fe at 2.73 Å and 12 Ta at 2.82 to 3.31 Å", "Ta3": "3 Fe (2 at 2.73 and 1 at 3.31 Å) and 11 Ta at 2.78 to 3.31 Å", "Fe": "12 Ta (8 at 2.73, 2 at 3.20 and 2 at 3.31 Å) and 2 Fe at 3.25 Å"}, "lowest_mixture_of_other_formulas": [{"formula": "Ta", "space_group": "P-42_1m", "share_of_atoms": 0.639, "formation_energy_eV_per_atom": -0.01, "lies_below_the_elements_reference": true, "structure_is_from": "the Materials Project"}, {"formula": "Ta7Fe6", "space_group": "R-3m", "share_of_atoms": 0.361, "formation_energy_eV_per_atom": -0.089, "structure_is_from": "the Materials Project"}], "energy_above_that_mixture_meV_per_atom": 55}, "structure": {"cell": {"a": 10.259, "b": 3.25, "c": 6.405, "beta": 108.85}, "sites": [["Ta", "2a", 0, 0, 0], ["Ta", "4i", 0.3371, 0, 0.1774], ["Ta", "4i", 0.3409, 0, 0.6621], ["Fe", "2c", 0, 0, 0.5]], "relaxed_in": "r²SCAN", "before_relaxation": {"source": "a calculated one from the Alexandria database", "space_group": "C2/m", "cell": {"a": 10.253, "b": 3.257, "c": 6.434, "beta": 108.76}, "sites": [["Ta", "2a", 0, 0, 0], ["Ta", "4i", 0.3371, 0, 0.1774], ["Ta", "4i", 0.3402, 0, 0.6611], ["Fe", "2c", 0, 0, 0.5]]}}, "notes_on_the_results": {"notes": ["Another structure of this formula, one from Alexandria in space group P4/mmm, lies 17 meV per atom below the crystal. That structure has a formation energy of 0.000 eV per atom and 16.8 Å³ per atom, and is listed with 6 atoms in its primitive cell. On its own mesh of k-points, that structure's gap is zero in r²SCAN."]}, "run_times": {"relaxation_and_ground_state": ["The learned potential PET-OMat, first guess at the structure, which DFT may not use (6 atoms): 7 s on 4 vCPUs (AMD EPYC).", "r²SCAN single point, 11 runs (6 atoms): from 15 s (392 k-points, light settings) to 44 s (480 k-points, spin-polarised, light settings) on 4 vCPUs (Intel Xeon), summing to 5.0 min.", "r²SCAN single point, 15 runs (spin-polarised): from 8 s (12 atoms, 144 k-points, light settings) to 1.8 min (24 atoms, 256 k-points) on 16 vCPUs, summing to 8.4 min.", "r²SCAN relaxation, 6 runs (spin-polarised): from 7 s (12 atoms, 180 k-points, 5 steps) to 2.6 min (24 atoms, 256 k-points, 4 steps) on 16 vCPUs, summing to 6.7 min.", "r²SCAN single point with band energies (6 atoms, 1,024 k-points, bands at 586 k-points, spin-polarised): 14 s on 16 vCPUs (AMD EPYC).", "r²SCAN single point with density of states (6 atoms, 225 k-points, 1,800-point k-mesh for the density of states, spin-polarised): 6 s on 16 vCPUs (AMD EPYC).", "r²SCAN+SOC single point with density of states (6 atoms, 225 k-points, 1,800-point k-mesh for the density of states): 37 s on 16 vCPUs (Intel Xeon).", "Together these used 4.6 vCPU-hours."]}}